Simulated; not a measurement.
{"formula": "Sr3Cu3Zn2", "space_group": "Cmcm", "property": "orbital make-up of the electronic states", "method": {"name": "r²SCAN, with Löwdin's projections of the states", "program": "our DFT code", "known_error": "In our tests on 61 crystals, our DFT code and VASP agreed within 0.05 eV on a centre and 1 point on a share nine times in ten, but another choice of orbitals often changes a share by 10 to 60% of itself, and typically moves a centre by 0.1 eV, or by 0.3 for an early metal's d and 0.7 for a metal's p."}, "notes": ["Our DFT code projects the states on free atoms' orbitals, made orthogonal by Löwdin's method, and our own script averages over energy, so counts and shares are approximate.", "A shell's centre is the mean energy of the middle 80% of its filled states, over all its element's atoms, and its marks are the means around their 10% and 90% points. Its count includes its share of the bonds, so a formally empty shell has one too.", "In our tests against measurement (in arXiv:1505.05245 and arXiv:2007.11150), r²SCAN put the d states of Zn and Cd 1.6 to 3.2 eV too high.", "Energies are from the Fermi level, and states are counted down to −12 eV, or −17 for Zn 3d. A shell may have gaps between its marks, so its centre is a mean and needn't be a level. Weight in a distant band can pull a mark far out, and the centre too.", "Densities of states are of both spins, and are converged to about 5%, except beside narrow peaks and in dips. Those at the Fermi level are averaged over about 0.1 eV, so beside a steep edge they take in its tail.", "The empty d shell of Sr is projected on for the shares, and not for the counts.", "The d shell of Sr is wide enough to take in part of the neighbours' states, so its weight at the Fermi level can be too high."], "caution": "Some of these results are doubtful; see the notes after them.", "values": {"filled_shells": {"Cu 3d": {"electrons_per_atom": 9.9, "centre_eV": -2.91, "lower_mark_eV": -3.4, "upper_mark_eV": -2.5}, "Zn 3d": {"electrons_per_atom": 10.0, "centre_eV": -7.48, "lower_mark_eV": -7.5, "upper_mark_eV": -7.4}}, "states_at_the_fermi_level_per_eV_per_atom": 0.56, "mean_states_per_eV_per_atom_in_ranges_from_the_fermi_level": {"−1.5 to 0 eV": 0.38, "−0.3 to 0 eV": 0.52, "0 to 0.3 eV": 0.6, "0 to 1.5 eV": 0.72}, "shares_at_the_fermi_level_percent": {"Sr 4d": 45, "Cu 3d": 4, "the rest": 51}, "states_at_the_fermi_level_per_eV_per_atom_of_its_element": {"Sr 4d": 0.66, "Cu 3d": 0.061, "Zn 3d": 0.006}}, "structure": {"cell": {"a": 4.388, "b": 11.374, "c": 15.931}, "sites": [["Sr", "4c", 0, 0.0691, 0.25], ["Sr", "8f", 0, 0.3624, 0.0925], ["Cu", "4c", 0, 0.7657, 0.25], ["Cu", "8f", 0, 0.079, 0.0526], ["Zn", "8f", 0, 0.3484, 0.6132]], "relaxed_in": "r²SCAN", "starting_structure": "a calculated one from the Alexandria database"}, "ground_state": {"method": "r²SCAN", "program": "our DFT code", "energy_above_hull_meV_per_atom": 50, "magnetic_order": "none"}, "notes_on_the_results": {"notes": ["Within 1.5 eV of the Fermi level the density of states, per eV and atom and averaged over about 0.1 eV, is highest (0.86) at +0.60 eV. Within 1.5 eV of the Fermi level it is lowest (0.26) at −1.00 eV.", "The rest of the states lies in shells that aren't named, such as most elements' outer s, or in no orbital, as between the atoms. At the Fermi level it is so large that the named shells are a poor description. Most metals' empty p shells aren't projected on, so their neighbours' counts and shares take in part of that weight."]}, "run_times": {"this_property": ["Our DFT code, r²SCAN single point with density of states, 2 runs (16 atoms, 243 k-points, 1,280-point k-mesh for the density of states): 59 to 72 s each on 16 vCPUs (AMD EPYC).", "Of these, the runs added for the analysis of the shells (methods run: r²SCAN) used 16 vCPU-minutes.", "Of these, the runs added for the analysis of the Fermi level (methods run: r²SCAN) used 19 vCPU-minutes.", "A calculation may also rest on runs that weren't added for it."]}}